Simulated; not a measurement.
{"formula": "Ca3PtZn3", "space_group": "C2/m", "property": "surface energy and work function", "of": {"face": "(2 0 -1)", "termination": "Ca, with Ca at 0.19 Å, Ca at 0.40 Å and Zn at 0.66 Å beneath it as cut"}, "method": {"name": "r²SCAN on a slab", "program": "dft", "known_error": "In our r²SCAN tests, work functions were 0.2 eV too low on average and up to 0.7 (37 faces of 16 crystals), and five elements' mean surface energies within 21% of measurement; compounds' are untested."}, "notes": ["The surface stress is rough: in our test on one face of a metal, it went from 0.8 to 1.9 N/m with the mesh and the thickness.", "The cut breaks 17.9 Ca–Ca (3.61 to 3.86 Å), 13.0 Ca–Zn (3.16 to 3.35 Å), 3.3 Ca–Pt (3.13 Å) and 1.6 Zn–Zn (3.31 Å) bonds per nm², for the two new faces together.", "The slab is bare and stoichiometric. A learned potential (PET-OMat) chose its cut and starting positions, from which r²SCAN relaxed it. A reconstruction may have been missed, and no other thickness was tried.", "The values leave out spin–orbit coupling."], "values": {"surface_energy_J_per_m2": 0.55, "work_function_eV": 2.58, "tensile_surface_stress_averaged_over_directions_N_per_m": 0.6, "outer_atoms_move_out_from_slab_middle_A": {"Ca": -0.17}}, "structure": {"cell": {"a": 10.751, "b": 4.238, "c": 15.114, "beta": 106.97}, "sites": [["Ca", "4i", 0.0256, 0, 0.3872], ["Ca", "4i", 0.1113, 0, 0.9216], ["Ca", "4i", 0.2518, 0, 0.2412], ["Pt", "4i", 0.2679, 0, 0.6179], ["Zn", "4i", 0.3393, 0, 0.4648], ["Zn", "4i", 0.4054, 0, 0.9231], ["Zn", "4i", 0.4533, 0, 0.7681]], "relaxed_in": "r²SCAN", "starting_structure": "a calculated one from the Alexandria database", "slab": {"atoms": 28, "thickness_A": 10.7, "surface_cell": {"a": 4.24, "b": 14.64, "gamma": 81.7}}}, "ground_state": {"method": "r²SCAN", "program": "dft", "energy_above_hull_meV_per_atom": 34, "magnetic_order": "none"}, "run_times": {"this_property": ["The learned potential PET-OMat, first guess at the structure, which DFT may not use (14 atoms): 10 s on 4 vCPUs (AMD EPYC).", "The learned potential PET-OMat, screening and relaxations of candidate slabs, 3 runs (at most 112 atoms): from 28 s (1 face) to 4.1 min (15 faces) on 16 vCPUs (AMD EPYC), summing to 5.4 min.", "r²SCAN relaxation in a fixed cell, 3 runs (cell with vacuum, 4 steps): from 32 s (14 atoms, 81 k-points) to 3.2 min (28 atoms, 27 k-points) on 16 vCPUs, summing to 5.1 min.", "r²SCAN single point, 6 runs: from 19 s (14 atoms, 169 k-points, cell with vacuum) to 2.0 min (14 atoms, 845 k-points) on 16 vCPUs, summing to 6.0 min.", "Together these used 4.4 vCPU-hours.", "These runs were for 3 cuts of its faces together."]}}